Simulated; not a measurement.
{"formula": "C6H9N3S3", "space_group": "P6_3/m", "property": "phonon spectrum", "method": {"name": "harmonic phonons by finite displacements in r²SCAN+rVV10", "program": "The DFT code for the forces and phonopy 4.13 for the interpolation, with our own scripts for the force constants and sums", "known_error": "In our tests of r²SCAN on insulators without moments, the highest optical frequency at Γ, without any longitudinal shift, was typically 1.3% from the measured one (91 crystals) and the entropy at 298 K 1.2% (62), with nine in ten within about 6 and 4%, but one soft polar mode was 30% too low."}, "notes": ["The force constants are from frozen waves at 4 distinct wavevectors, on a superlattice that is at least 13 Å across.", "The LO–TO splitting is from Born charges and ε∞ found by perturbation theory with r²SCAN.", "The sums over the modes are given whether or not the crystal survives to each temperature, and leave out anharmonicity and thermal expansion.", "The low modes, which move whole molecules or free atoms against one another, weren't tested against measurement.", "An instability between the calculated wavevectors could be missed, as could a weak one to a uniform strain.", "The Debye temperature is that of a Debye spectrum with the same mean frequency, and can lie far from the usual one, which rests on the sound waves.", "The dispersion's lines are in the reciprocal axes of the conventional cell, and run from Γ up to the wave that doubles the primitive cell. A point with * is interpolated, which is least sure for the lowest branches, and can make a real mode imaginary. At ζ = 0 the longitudinal modes have their shift for that direction. Only the lowest and the highest modes are listed, and … stands for the rest.", "The remaining notes are on the crystal's structure and ground state.", "In a crystal of molecules, the gap in r²SCAN+rVV10 was typically 35 to 45% narrower than by G₀W₀ in our tests."], "caution": "Some of these results are doubtful; see the notes after them.", "structure": {"cell": {"a": 8.728, "c": 6.669}, "sites": [["C", "6h", 0.0462, 0.1659, 0.25], ["C", "6h", 0.4786, 0.0817, 0.25], ["H", "6h", 0.464, 0.4188, 0.25], ["H", "12i", 0.1577, 0.6682, 0.6159], ["N", "6h", 0.1767, 0.1263, 0.25], ["S", "6h", 0.1217, 0.392, 0.25]], "relaxed_in": "r²SCAN+rVV10", "starting_structure": "a measured one from the Crystallography Open Database"}, "values": {"has_imaginary_modes": null, "highest_frequency_cm-1": 3136, "optical_frequencies_at_gamma_cm-1": [37, 37, 51, 51, 86, 86, 104, 117, 120, 121, 126, 126, 132, 135, 135, 170, 171, 171, 175, 175, 185, 188, 188, 194, 194, 220, 220, 234, 234, 235, 238, 241, 249, 309, 309, 310, 310, 386, 387, 469, 469, 469, 469, 528, 531, 633, 633, 639, 639, 725, 725, 726, 726, 734, 734, 786, 796, 858, 858, 858, 858, 969, 970, 985, 985, 985, 985, 986, 986, 988, 988, 999, 1004, 1006, 1008, 1234, 1236, 1254, 1254, 1258, 1258, 1291, 1302, 1339, 1339, 1347, 1349, 1359, 1359, 1434, 1436, 1446, 1446, 1446, 1446, 1451, 1460, 1460, 1464, 1467, 1467, 1477, 1477, 1485, 1485, 3027, 3027, 3028, 3028, 3030, 3030, 3130, 3130, 3130, 3130, 3130, 3130, 3134, 3134, 3134, 3134, 3135, 3136], "frequencies_at_zone_boundary_cm-1": {"M": [19, 33, 50, 60, 60, 75, 76, 78, 82, 84, 95, 105, 118, 126, 126, 131, 134, 140, 167, 170, 174, 178, 184, 186, 191, 193, 196, 197, 217, 223, 224, 232, 240, 242, 243, 246, 304, 304, 311, 312, 384, 384, 469, 469, 470, 470, 525, 526, 633, 634, 639, 641, 726, 726, 728, 729, 732, 732, 786, 796, 857, 859, 860, 866, 969, 970, 984, 984, 988, 988, 989, 989, 992, 992, 999, 999, 1000, 1003, 1233, 1235, 1255, 1257, 1266, 1273, 1291, 1300, 1339, 1341, 1343, 1349, 1356, 1360, 1436, 1436, 1445, 1445, 1446, 1446, 1447, 1452, 1461, 1462, 1464, 1464, 1480, 1487, 1498, 1517, 3027, 3027, 3027, 3028, 3030, 3030, 3130, 3130, 3130, 3130, 3130, 3131, 3134, 3134, 3134, 3134, 3136, 3136], "A": [22, 22, 22, 22, 83, 83, 84, 84, 84, 84, 112, 112, 126, 126, 126, 126, 138, 138, 174, 174, 174, 174, 175, 175, 191, 191, 191, 191, 226, 226, 226, 226, 239, 239, 241, 241, 310, 310, 310, 310, 386, 386, 469, 469, 469, 469, 529, 529, 636, 636, 636, 636, 725, 725, 725, 725, 734, 734, 793, 793, 858, 858, 858, 858, 969, 969, 984, 984, 984, 984, 988, 988, 988, 988, 1004, 1004, 1005, 1005, 1235, 1235, 1256, 1256, 1256, 1256, 1296, 1296, 1348, 1348, 1348, 1348, 1348, 1348, 1434, 1434, 1442, 1442, 1442, 1442, 1458, 1458, 1467, 1467, 1467, 1467, 1482, 1482, 1482, 1482, 3027, 3027, 3027, 3027, 3030, 3030, 3130, 3130, 3130, 3130, 3130, 3130, 3134, 3134, 3134, 3134, 3136, 3136], "L": [57, 57, 72, 72, 75, 75, 83, 83, 85, 85, 86, 86, 128, 128, 129, 129, 130, 130, 171, 171, 172, 172, 185, 185, 191, 191, 197, 197, 224, 224, 227, 227, 239, 239, 241, 241, 304, 304, 312, 312, 384, 384, 469, 469, 470, 470, 526, 526, 636, 636, 638, 638, 725, 725, 728, 728, 732, 732, 792, 792, 858, 858, 860, 860, 969, 969, 986, 986, 987, 987, 989, 989, 992, 992, 999, 999, 1001, 1001, 1234, 1234, 1257, 1257, 1265, 1265, 1294, 1294, 1341, 1341, 1349, 1349, 1352, 1352, 1435, 1435, 1441, 1441, 1447, 1447, 1453, 1453, 1464, 1464, 1466, 1466, 1488, 1488, 1493, 1493, 3027, 3027, 3027, 3027, 3030, 3030, 3130, 3130, 3130, 3130, 3130, 3130, 3134, 3134, 3135, 3135, 3136, 3136]}, "dispersion_cm-1": {"(ζ, 0, 0)": {"ζ = 0": [0, 0, 0, 37, 37, 51, 51, 86, 86, 104, 117, 120, 121, 126, 126, 132, 135, 135, 170, 171, 172, 175, 175, "…", 3131, 3134, 3134, 3134, 3134, 3135, 3136], "ζ = 1/4*": [8, 35, 44, 47, 50, 53, 60, 85, 91, 101, 103, 105, 117, 126, 126, "…", 3134, 3134, 3134, 3135, 3136], "ζ = 1/2": [19, 33, 50, 60, 60, 75, 76, 78, 82, 85, 95, 105, 118, 126, 126, "…", 3134, 3134, 3134, 3134, 3136, 3136]}, "(ζ, ζ, 0)": {"ζ = 0": [0, 0, 0, 37, 37, 51, 51, 86, 86, 104, 117, 120, 121, 126, 126, 132, 135, 135, 170, 171, 172, 175, 175, "…", 3131, 3134, 3134, 3134, 3134, 3135, 3136], "ζ = 1/3*": [33, 33, 37, 66, 66, 68, 77, 78, 78, 91, 91, 104, 119, 126, 128, 128, 138, 138, 166, 176, 176, 181, "…", 3131, 3134, 3134, 3134, 3135, 3136, 3136], "ζ = 1/2": [19, 33, 50, 60, 60, 75, 76, 78, 82, 85, 95, 105, 118, 126, 126, "…", 3134, 3134, 3134, 3134, 3136, 3136]}, "(0, 0, ζ)": {"ζ = 0": [0, 0, 0, 37, 37, 51, 51, 86, 86, 104, 120, 121, 123, 126, 126, 132, 135, 135, 170, 171, 171, 175, 175, 187, "…", 3130, 3134, 3134, 3134, 3134, 3135, 3136], "ζ = 1/4*": [10, 10, 33, 33, 45, 64, 64, 90, 90, 103, 115, 116, 124, 124, 131, 133, 133, 135, 170, 172, 172, 175, 175, "…", 3130, 3134, 3134, 3134, 3134, 3135, 3136], "ζ = 1/2": [22, 22, 22, 22, 83, 83, 84, 84, 84, 84, 112, 112, 126, 126, 126, 126, 138, 138, 174, 174, 174, 174, 175, 175, 191, 191, 191, 191, 226, 226, 226, 226, 239, 239, 241, 241, 310, 310, 310, 310, 386, 386, 469, 469, 469, 469, "…", 3030, 3030, 3130, 3130, 3130, 3130, 3130, 3130, 3134, 3134, 3134, 3134, 3136, 3136]}}, "density_of_states": {"bin_width_cm-1": 200, "percent_of_modes": [22, 11, 5, 10, 12, 2, 11, 13, 0, 0, 0, 0, 0, 0, 0, 14]}, "mean_frequency_cm-1": 1058, "mean_frequency_by_element_cm-1": {"C": 774, "H": 1625, "N": 684, "S": 302}, "debye_temperature_of_the_mean_frequency_K": 2030, "widest_gap_cm-1": 1510, "branch_groups": [{"branches": 18, "range_cm-1": [0, 140], "kinetic_energy_percent": {"S": 41, "C": 36, "N": 12, "H": 11}}, {"branches": 10, "range_cm-1": [166, 199], "kinetic_energy_percent": {"N": 33, "C": 29, "S": 25, "H": 13}}, {"branches": 8, "range_cm-1": [217, 249], "kinetic_energy_percent": {"H": 74, "C": 19}}, {"branches": 4, "range_cm-1": [304, 312], "kinetic_energy_percent": {"C": 40, "S": 36, "H": 19}}, {"branches": 2, "range_cm-1": [383, 387], "kinetic_energy_percent": {"S": 80, "C": 12}}, {"branches": 4, "range_cm-1": [469, 470], "kinetic_energy_percent": {"S": 41, "N": 39, "C": 16}}, {"branches": 2, "range_cm-1": [524, 531], "kinetic_energy_percent": {"C": 38, "N": 36, "S": 19}}, {"branches": 4, "range_cm-1": [633, 641], "kinetic_energy_percent": {"C": 86, "N": 12}}, {"branches": 6, "range_cm-1": [725, 734], "kinetic_energy_percent": {"C": 58, "S": 31, "H": 10}}, {"branches": 2, "range_cm-1": [786, 796], "kinetic_energy_percent": {"C": 59, "N": 41}}, {"branches": 4, "range_cm-1": [857, 866], "kinetic_energy_percent": {"N": 48, "C": 39, "S": 12}}, {"branches": 2, "range_cm-1": [968, 970], "kinetic_energy_percent": {"N": 90}}, {"branches": 12, "range_cm-1": [983, 1008], "kinetic_energy_percent": {"H": 79, "C": 16}}, {"branches": 2, "range_cm-1": [1233, 1236], "kinetic_energy_percent": {"C": 57, "N": 42}}, {"branches": 4, "range_cm-1": [1254, 1274], "kinetic_energy_percent": {"C": 57, "N": 38}}, {"branches": 2, "range_cm-1": [1290, 1302], "kinetic_energy_percent": {"C": 83}}, {"branches": 6, "range_cm-1": [1338, 1360], "kinetic_energy_percent": {"H": 81, "C": 18}}, {"branches": 12, "range_cm-1": [1434, 1469], "kinetic_energy_percent": {"H": 90}}, {"branches": 4, "range_cm-1": [1477, 1517], "kinetic_energy_percent": {"C": 49, "N": 32, "H": 20}}, {"branches": 6, "range_cm-1": [3027, 3030], "kinetic_energy_percent": {"H": 98}}, {"branches": 12, "range_cm-1": [3130, 3136], "kinetic_energy_percent": {"H": 90}}], "zero_point_energy_meV_per_atom": 196.8, "vibrational_free_energy_meV_per_atom": {"50 K": 197, "100 K": 195, "200 K": 188, "298 K": 178, "600 K": 124, "1000 K": 14}, "vibrational_entropy_J_per_K_mol_atoms": {"50 K": 1.4, "100 K": 4.1, "200 K": 8.7, "298 K": 12.4, "600 K": 21.7, "1000 K": 30.9}, "isochoric_heat_capacity_J_per_K_mol_atoms": {"50 K": 2.5, "100 K": 5.2, "200 K": 8.2, "298 K": 10.6, "600 K": 16.1, "1000 K": 19.8}, "isochoric_specific_heat_at_298_K_J_per_g_K": 1.01, "mean_on_site_force_constant_N_per_m": {"C": 723, "H": 225, "N": 565, "S": 306}, "rms_displacement_along_one_axis_at_298_K_Å": null, "rms_displacement_along_one_axis_at_0_K_Å": null, "rms_displacement_by_axis_at_298_K_Å": null}, "ground_state": {"method": "r²SCAN+rVV10", "program": "dft", "energy_above_hull_meV_per_atom": 180, "magnetic_order": "none"}, "notes_on_the_results": {"notes": ["The mode of 19 cm⁻¹ at M is within the calculation's noise of zero, and so might be imaginary.", "The optical frequencies at Γ are without the shift of the longitudinal modes, which takes none above the highest.", "The zone's boundary is listed only where a wave doubles the cell. The softest mode there has 54% of its kinetic energy on S and 29% on C, and moves the atoms mostly along c.", "A mode at Γ or on the zone's boundary is too soft, beside the calculation's noise, to be sure of its frequency or that it's real, so the displacements are unsettled and may be far off, and the sums at 50 to 200 K are less sure than the rest.", "The remaining notes are on the crystal's structure and ground state.", "Its volume ends 8% smaller than in the measured structure from which it began. The calculation leaves out thermal and zero-point expansion."]}, "run_times": {"this_property": ["r²SCAN+rVV10 single point, 109 runs: from 7 s (42 atoms, 48 k-points) to 74 s (84 atoms, 24 k-points) on 16 vCPUs, summing to 47 min.", "r²SCAN DFPT permittivity and Born charges with their ground state (42 atoms, 36 k-points, further k-points of its own for the field's response): 25 s on 16 vCPUs (Intel Xeon).", "phonopy, phonon spectrum and thermal properties from given force constants (42 atoms): 12 s on 4 vCPUs (AMD EPYC).", "phonopy, phonon density of states from given force constants (42 atoms): 5 s on 4 vCPUs (AMD EPYC).", "phonopy, phonon dispersion from given force constants (42 atoms): 3 s on 4 vCPUs (AMD EPYC).", "Together these used 13 vCPU-hours."]}}